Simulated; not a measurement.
{"material": "amorphous Si₆₄Ge₃₆ oxide", "family": "silicate glasses and oxynitrides", "design": {"base": "Si", "second": "Ge", "second_percent": 36, "third": null, "third_percent": 0, "fourth": null, "fourth_percent": 0, "nitrogen": 0}, "nominal_atomic_percent": {"Ge": 12.0, "O": 66.67, "Si": 21.33}, "method": "The learned potential PET-MAD-S 1.6 cooled 6 melts of about 100 atoms (starting temperature 3900 to 4500 K) at 87 to 99 K/ps, with its pressure corrected to DFT's, to 45% of their starting temperature, and then to 300 K in a few ps. r²SCAN+rVV10 then relaxed each glass's atoms and volume at 0 K. Springs kept the hot anions from pairing. So fast a quench leaves more disorder than a real glass has, and the composition may really crystallise or unmix. VASP then calculated the cells in r²SCAN+rVV10 at one k-point, without spin. A cell counts as relaxed if no force is over 0.15 eV/Å. A learned potential proposes how the ions follow a strain or a field, and directions in which it slides are pinned. That can leave one cell's modulus a fifth too high. The moduli are Voigt's averages, an upper bound. Neighbours are counted within 1.32 times the cation's usual distance to its three nearest anions, and their means are over the cations. The mean bond length averages each kind of bond's median. The formation energy is from the elements' crystals and molecules, whose runs had their own cutoff and k-meshes, with no correction. The electrons' responses are plain r²SCAN's. The spectrum is of independent electrons on a finer mesh, with the empty bands raised by HSE06's shift. Tauc's line is fitted where α is 30,000 to 200,000 per cm, and no gap is given where it ends well below the cells' lowest transitions. The index is at 633 nm, from ε∞ in a finite field, with that spectrum's dispersion.", "check_against_measurements": {"summary": "Against measurements on dense films and bulk glasses of oxides and oxynitrides, this method's mean error, and its root-mean-square error in a change, were: density 1% low and 5% (45 cases); Young's modulus 18% low and 21% (29 cases); index 1% high and 3% (34 cases); dielectric constant κ 3% low and 37% (76 cases); Tauc gap 13% low and 23% (31 cases, and 1 with no value). Over amorphous materials of all sorts, they were 1% high and 2% for 50 bond lengths, and 1% high and 13% for 53 coordination numbers. No formation energy or thermal conductivity was compared.", "properties": {"density": {"bar": "met", "least_change_taken_as_resolved": "12%"}, "Young's modulus": {"bar": "missed, with an error in a change of 21% (23% among films), against a bar of 11% and 64% for predicting no change", "least_change_taken_as_resolved": "26%"}, "refractive index": {"bar": "missed, with an error in a change of 4.1% among films, against a bar of 3.5% and 19% for predicting no change", "least_change_taken_as_resolved": "7%"}, "dielectric constant κ": {"bar": "missed, with an error in a change of 37% (45% among films), against a bar of 15% and 90% for predicting no change", "least_change_taken_as_resolved": "57%"}, "Tauc gap": {"bar": "missed, with an error in a change of 23%, against a bar of 9% and 39% for predicting no change", "least_change_taken_as_resolved": "26%"}, "mean bond length": {"bar": "missed, with an error in a change of 2.7% among films, against a bar of 2% and 22% for predicting no change", "least_change_taken_as_resolved": "4%"}, "mean coordination number": {"bar": "missed, with an error in a change of 13% (15% among films), against a bar of 10% and 69% for predicting no change", "least_change_taken_as_resolved": "17%"}}}, "density_g_per_cm3": {"mean": 2.772, "standard_error": 0.027, "cells": 6}, "youngs_modulus_gpa": {"mean": 62.595, "standard_error": 1.897, "cells": 6}, "refractive_index": {"mean": 1.523, "standard_error": 0.005, "cells": 4}, "static_dielectric_constant": {"mean": 4.392, "standard_error": 0.058, "cells": 4}, "tauc_gap_ev": {"mean": 5.831, "standard_error": 0.234, "cells": 4}, "mean_coordination": {"mean": 4.005, "standard_error": 0.005, "cells": 6}, "mean_bond_length_angstrom": {"mean": 1.667, "standard_error": 0.001, "cells": 6}, "formation_energy_ev_per_atom": {"mean": -2.515, "standard_error": 0.007, "cells": 6}, "reuss_lower_bound_on_youngs_modulus_gpa": 56.13, "neighbours": {"Ge": {"O": {"number": 4.014, "median_distance_angstrom": 1.747}}, "O": {"Ge": {"number": 0.722, "median_distance_angstrom": 1.747}, "Si": {"number": 1.28, "median_distance_angstrom": 1.622}}, "Si": {"O": {"number": 4.0, "median_distance_angstrom": 1.622}}}, "spectrum": {"note": "Near and below the gap it includes the defect states that so fast a quench leaves.", "photon_energy_ev": [4.8, 5.3, 5.8, 6.3, 6.8, 7.3, 7.8, 8.3, 8.8], "epsilon_2": [0.0, 0.0, 0.0, 0.03, 0.175, 0.362, 0.612, 0.776, 0.858]}, "notes_on_the_results": {"remarks": ["HSE06's highest filled and lowest empty levels at Γ, which may be a defect's, lie 6.12, 5.94, 5.95, 6.17 eV apart in the cells. It puts the six levels on each side of the gap 1.37 eV further apart, on average, than r²SCAN does.", "Tauc's line is fitted to the cells' mean r²SCAN spectrum of independent electrons, raised by that much, where α is 30,000 to 200,000 cm⁻¹. α first reaches 10,000 cm⁻¹ at 6.40 eV and 100,000 cm⁻¹ at 7.50 eV.", "The cells' own indices are 1.514, 1.522, 1.519, 1.537, and those cells' mean density is 2.794 g/cm³."]}, "run_times": ["melt and quench on the learned potential PET-MAD-S 1.6 (with VASP's single points, to correct its pressure), 4 runs (99 atoms): 6,201 to 7,591 s each on 4 vCPUs (AMD EPYC).", "r²SCAN+rVV10 relaxation in VASP, 6 runs (99 to 102 atoms): 519 to 1,653 s each on 16 vCPUs (AMD EPYC, Intel Xeon).", "r²SCAN response to a field in VASP, 4 runs (99 to 102 atoms): 1,410 to 2,679 s each on 16 vCPUs (AMD EPYC).", "r²SCAN+rVV10 force constants in VASP, 4 runs (99 to 102 atoms): 1,139 to 3,195 s each on 16 vCPUs (AMD EPYC, Intel Xeon).", "r²SCAN+rVV10 elastic constants in VASP, 6 runs (99 to 102 atoms): 1,441 to 4,283 s each on 16 vCPUs (AMD EPYC, Intel Xeon).", "HSE06 levels in VASP, 4 runs (99 to 102 atoms): 247 to 324 s each on 16 vCPUs (AMD EPYC).", "r²SCAN optical spectrum in VASP, 4 runs (99 to 102 atoms): 504 to 1,074 s each on 16 vCPUs (AMD EPYC).", "melt and quench on the learned potential PET-MAD-S 1.6, 2 runs (102 atoms): 4,844 to 5,424 s each on 4 vCPUs (Intel Xeon)."]}